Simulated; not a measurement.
{"property": "XPS core-level shifts at a defect", "host": "rutile TiO₂", "formula": "TiO2", "space_group": "P4_2/mnm", "defect": "Re on a site of Ti", "symbol": "Re_Ti(+3)", "charge": 3, "series": ["Core-level shifts of the host's atoms around a guest on a site of Ti in rutile TiO₂"], "method": "Every value is calculated by DFT, and not measured, in the plane-wave PAW program VASP 6.6.1. The cell has 144 sites, on a lattice from r²SCAN in our DFT code, with one mean-value k-point, a cutoff of 410 eV and the PAW files O, Re_pv and Ti_sv. The start is the lowest state of this charge in an earlier search of many sites, shapes and spins, in r²SCAN and HSE06. Its relaxation is in the meta-GGA r²SCAN, as a closed shell. That state's bonds, charges and core levels are used to choose at most three atoms, within 5.5 Å of the defect. On that structure, r²SCAN, the screened hybrid HSE06 and the GGA PBEsol give each one's binding energy as the difference of two total energies (ΔSCF), without and with a whole core hole. Its electron leaves the cell, the valence electrons relax, and the atoms and the other core electrons are held. The hole has no spin, and there is no spin–orbit coupling. Such an energy holds a constant of the PAW file, so only its shift is given, from a reference in the same supercell. Our own code aligns each cell with the perfect one by its far atoms' core levels, and takes out the potential of a charged defect's images, as Kumagai and Oba's point charges (Phys. Rev. B 89, 195205) in the crystal's calculated static permittivity. Bader charges are from critic2, with the smooth valence density summed in the whole density's basins, so they can differ from all-electron ones. The warm-ups start from neutral atoms' density, which in a charged cell draws a harmless warning from VASP's mixer (BRMIX).", "definitions": "A positive shift is to a higher binding energy. It's that between two peaks of one sample, with one Fermi level, in the limit of few defects. A defect that moves the Fermi level also moves all the peaks together, which isn't counted. A charged defect's own potential is counted, with no screening by free carriers or by a nearby defect of the other sign. The initial-state part is from the Kohn–Sham core level in the ground state, and the screening part is the rest, which is negative where the electrons screen the hole better than at the reference. The final state is the one that an SCF with a closed shell reached, and there are no satellites, widths or intensities. Few atoms lie beside a dilute defect, so a shift doesn't show that its peak could be seen. A small v is a vacancy.", "lab_check": "This method missed its lab check, whose mark was a mean miss of 25%. On 36 shifts of a host's atom with one or two known bonds changed, r²SCAN's mean miss was 0.63 eV, or 56% of the measured shifts' mean size (59% in HSE06 and 52% in PBEsol). Of the 34 that were measured at 0.3 eV or more, it gave 33 the right sign and 1 almost no shift, but it gave the smaller shift of Si–H in silicon the wrong sign. All are lines of O, C, Si, Ge or As, so no metal's line was checked, and none was measured at a lone defect in a bulk crystal. They are of the same bond at a surface, at an interface or in a film, where its strain, screening and charge differ. Our shift was too large in 13 of the 14 where our defect was charged (mostly O–H), and too small in 15 of the 22 where it was neutral. On 6 shifts between two forms of a guest, mostly in heavily doped or implanted samples, r²SCAN's mean miss was 2.55 eV (89%), with every sign right. Most of that miss is from two shifts in SiO₂ between forms of opposite charge, which it made about 2.5 times too large.", "known_error": "In our tests in r²SCAN, a cell about twice as large moved 35 shifts at 16 charged defects by a mean 0.02 eV (1.5% of their mean size) and at most 0.08, and 12 shifts at 6 neutral ones by a mean 0.04 eV (6%) and at most 0.15, at a deep defect in silicon. A cutoff of 600 eV with harder PAW files for the light elements moved 20 shifts by a mean 0.01 eV (0.7%). Like atoms' core levels in the perfect cells differ by up to 0.04 eV, and mostly by under 0.01, so a shift of under 0.1 eV means little. Searching 47 defects again, with three times the random moves, found a state that was over 0.1 eV lower at 5 of their 154 stable charges (3%), all in oxides.", "notes": ["Re's own line isn't given, as this defect is the reference for Re's other forms in this crystal."], "lines": [{"line": "O 1s", "atom": "O2", "which": "the O whose bonds the defect changes most, or one of several such, which is on or near a site of its own, 1.9 Å from the nearest part of the defect", "neighbours_in_r²SCAN": "1 Re at 1.86 Å and 2 Ti at 2.10 to 2.12 Å", "Bader_charge_in_r²SCAN_e": -1.06, "against": "the line of O in the perfect crystal", "shift_eV": {"r²SCAN": 0.69, "HSE06": 0.79, "PBEsol": 0.61}, "agreement_between_methods": "The three methods agree on the sign. They span 0.18 eV, or 26% of their mean size.", "parts_in_r²SCAN_eV": {"initial_state": 0.95, "screening": -0.26}, "alignment_and_images_included_in_r²SCAN_eV": -0.06, "reference_sites_in_r²SCAN": [{"neighbours": "3 Ti at 1.95 to 1.98 Å", "Bader_charge_e": -1.17}]}, {"line": "Ti 2p", "atom": "Ti17", "which": "of the Ti at and around the defect, the one with the largest initial-state shift, which is on or near a site of its own, 3.7 Å from the nearest part of the defect", "neighbours_in_r²SCAN": "6 O at 1.88 to 2.10 Å", "Bader_charge_in_r²SCAN_e": 2.34, "against": "the line of Ti in the perfect crystal", "shift_eV": {"r²SCAN": -0.07, "HSE06": -0.08, "PBEsol": -0.08}, "agreement_between_methods": "The three methods agree that it's within 0.1 eV of zero. They span 0.01 eV.", "parts_in_r²SCAN_eV": {"initial_state": -0.11, "screening": 0.04}, "alignment_and_images_included_in_r²SCAN_eV": -0.06, "reference_sites_in_r²SCAN": [{"neighbours": "6 O at 1.95 to 1.98 Å", "Bader_charge_e": 2.34}]}], "structure_in_r²SCAN": {"shape": "One Re lies on a 6-fold site of Ti, with 6 O at 1.86 to 1.96 Å.", "largest_force_eV_per_Å": 0.04, "triplet_above_the_closed_shell_at_this_structure_and_k_point_eV": 1.75, "nearest_and_most_shifted_atoms": {"columns": "atom, x, y and z (Å from the defect's middle), Bader charge (e), and initial-state shift (eV; O 1s and Ti 2p) from its own site in the perfect crystal, or for one of the defect's own atoms from its reference", "rows": ["Re1 0.000 0.000 0.000 +3.01 –", "O2 -0.854 -0.926 -1.371 -1.06 +0.95", "O3 0.924 0.857 -1.371 -1.06 +0.95", "O4 -0.854 -0.926 1.372 -1.06 +0.95", "O5 0.924 0.857 1.373 -1.06 +0.94", "O6 -1.324 1.320 0.000 -1.07 +0.83", "O7 1.392 -1.382 0.000 -1.12 +0.43", "Ti8 0.026 -0.027 -3.074 +2.32 +0.04", "Ti9 0.026 -0.026 3.074 +2.32 +0.04", "O10 1.447 3.163 0.001 -1.16 -0.10", "O11 -3.168 -1.450 0.001 -1.16 -0.09", "O12 -1.355 1.356 -2.924 -1.16 +0.01", "O13 -1.358 1.354 2.926 -1.16 +0.00", "O14 -1.369 -3.232 0.001 -1.16 -0.09", "O15 3.238 1.373 0.001 -1.16 -0.09", "O16 1.415 -1.411 -2.933 -1.16 +0.01", "Ti17 -2.335 -2.414 -1.480 +2.34 -0.11", "O18 0.927 0.862 -4.420 -1.14 +0.17", "O19 -0.861 -0.927 -4.421 -1.14 +0.17"]}, "primitive_cell_Å": ["0.0000 0.0000 2.9532", "4.5962 0.0000 0.0000", "0.0000 4.5962 0.0000"], "supercell_matrix": [[3, 0, 2], [-3, 2, 0], [-3, 0, 2]], "nearest_image_Å": 12.8}, "run_times": ["r²SCAN relaxation in VASP, with core levels and a triplet's single point (144 atoms): 1,734 s on 16 vCPUs (AMD EPYC).", "r²SCAN relaxation of the perfect cell in VASP, with core levels and Bader charges (144 atoms): 364 s on 16 vCPUs (AMD EPYC).", "r²SCAN single point in VASP, and its Bader charges in critic2, 2 runs (144 atoms): 256 to 264 s each on 16 vCPUs (AMD EPYC).", "r²SCAN single points without a core hole and with each, in VASP, from a semilocal warm-up, 3 runs (144 atoms): 408 to 1,714 s each on 16 vCPUs (AMD EPYC, Intel Xeon).", "HSE06 single point without a core hole, in VASP, from a semilocal warm-up, 2 runs (144 atoms): 1,657 to 1,788 s each on 16 vCPUs (AMD EPYC).", "HSE06 single point with a core hole, in VASP, from a semilocal warm-up, 4 runs (144 atoms): 1,507 to 3,312 s each on 16 vCPUs (AMD EPYC).", "PBEsol single points without a core hole and with each, in VASP, from a semilocal warm-up, 3 runs (144 atoms): 265 to 583 s each on 16 vCPUs (AMD EPYC).", "PBEsol single point without a core hole, in VASP, from a semilocal warm-up (144 atoms): 177 s on 16 vCPUs (AMD EPYC)."]}